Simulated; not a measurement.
{"formula": "Mg2RhAl", "space_group": "P4mm", "property": "electric field gradients and quadrupole couplings", "method": {"name": "r²SCAN", "program": "dft", "known_error": "In our tests on 74 crystals, 83 quadrupole couplings of various elements lay typically 10% from the measured ones, and within 25% four times in five, though small ones can be far off."}, "notes": ["The gradients are for atoms at rest. Vzz is the tensor's principal value of largest size. A coupling is the size of eQVzz/h, for the isotope's tabulated quadrupole moment Q (Stone, IAEA, INDC(NDS)-0833, 2021). A site's number counts its element's sites in the structure's order."], "caution": "Some of these results are doubtful; see the notes after them.", "structure": {"cell": {"a": 3.12, "c": 7.044}, "sites": [["Mg", "1a", 0, 0, 0], ["Mg", "1b", 0.5, 0.5, 0.3195], ["Rh", "1a", 0, 0, 0.5576], ["Al", "1b", 0.5, 0.5, 0.726]], "relaxed_in": "r²SCAN", "starting_structure": "a calculated one from the Alexandria database"}, "values": {"sites": {"Mg1": {"Vzz_1e21_V_per_m2": 0.12, "asymmetry": 0.0, "isotope": "25Mg", "quadrupole_coupling_size_MHz": 0.573, "highest_NQR_line_MHz": 0.172}, "Mg2": {"Vzz_1e21_V_per_m2": 0.3, "asymmetry": 0.0, "isotope": "25Mg", "quadrupole_coupling_size_MHz": 1.43, "highest_NQR_line_MHz": 0.428}, "Rh": {"Vzz_1e21_V_per_m2": 1.2, "asymmetry": 0.0}, "Al": {"Vzz_1e21_V_per_m2": 0.82, "asymmetry": 0.0, "Vzz_axis": "along c", "isotope": "27Al", "quadrupole_coupling_size_MHz": 2.89, "highest_NQR_line_MHz": 0.868}}}, "ground_state": {"method": "r²SCAN", "program": "dft", "energy_above_hull_meV_per_atom": 103, "magnetic_order": "none"}, "notes_on_the_results": {"notes": ["By Löwdin's projections, Al's p orbital along the axis of Vzz holds 1.07 electrons, and the two across it 0.83 each on average. These counts move charge from anions to cations, so they compare only between sites with like neighbours, and to about 0.03 electron. In our tests such counts followed large changes of a gradient, but not always those of about 10%.", "At Mg1, Mg2 and Rh, a coarser mesh of k-points may change the gradient by up to a quarter, or by 0.04 × 10²¹ V/m² where it is small."]}, "run_times": {"this_property": ["r²SCAN single point with electric field gradients (4 atoms, 14,256 k-points): 29 s on 16 vCPUs (Intel Xeon).", "r²SCAN single point with electric field gradients (4 atoms, 5,408 k-points): 36 s on 4 vCPUs (Intel Xeon).", "r²SCAN single point (4 atoms, 3,072 k-points): 39 s on 4 vCPUs (Intel Xeon).", "Together these used 13 vCPU-minutes."]}}